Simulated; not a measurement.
{"formula": "MgTi2O5", "space_group": "Cmcm", "property": "the elastic constants, and the bulk, shear and Young's moduli", "method": {"name": "small strains, starting from the crystal as relaxed in r²SCAN+rVV10", "program": "our DFT code", "run_in": "r²SCAN+rVV10", "as_run": ["Our DFT code strained the relaxed crystal, in r²SCAN+rVV10."], "in_general": "The cell is strained slightly along each independent direction, its atoms are relaxed, and the elastic constants are read from the stresses, in the ground state's own method and magnetic order. The moduli are Hill's means for a dense polycrystal at 0 K. They say how a perfect crystal gives at first, and nothing of when it yields or breaks. Our DFT code, VASP or ABINIT gives the forces and stresses, and our own scripts fit the constants to them. Outside our DFT code they also relax the atoms, and they correct VASP's stress for its cutoff.", "caveats": ["Real samples have Mg and Ti partly exchanged. This is the fully ordered structure."]}, "notes": ["Our DFT code strained the relaxed crystal, in r²SCAN+rVV10."], "values": {"bulk_modulus_in_GPa": 181, "shear_modulus_in_GPa": 79, "Young's_modulus_in_GPa": 208}, "structure": {"cell": {"a": 3.724, "b": 9.704, "c": 9.985}, "sites": [["Mg", "4c", 0, 0.1963, 0.25], ["Ti", "8f", 0, 0.1329, 0.5671], ["O", "4c", 0, 0.7828, 0.25], ["O", "8f", 0, 0.0466, 0.1133], ["O", "8f", 0, 0.3139, 0.0622]], "relaxed_in": "r²SCAN+rVV10", "starting_structure": "a calculated one from the Materials Project"}, "notes_on_the_results": {"notes": ["Elastic constants in GPa (atoms relaxed under strains of about 1%, x along a and y in the plane of a and b): C₁₁ = 337, C₁₂ = 162, C₁₃ = 114, C₂₂ = 297, C₂₃ = 95.6, C₃₃ = 273, C₄₄ = 84.1, C₅₅ = 89.2, C₆₆ = 54.6.", "A polycrystal, by Hill's mean: bulk modulus 181 GPa, shear modulus 79.4 GPa, Young's modulus 208 GPa, Poisson's ratio 0.31."]}, "run_times": {"this_calculation": ["Our DFT code, r²SCAN+rVV10 relaxation in a fixed cell for the elastic constants, 7 runs (16 atoms, 108 k-points): from 21 s (1 step) to 1.8 min (6 steps) on 16 vCPUs, summing to 5.7 min."]}}